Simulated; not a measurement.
{"formula": "C18H20N2O14S2", "space_group": "P-1", "property": "spin–orbit splittings at the band edges", "method": {"name": "r²SCAN with spin–orbit coupling", "program": "dft", "known_error": "In our tests on 11 semiconductors with no atom heavier than tellurium, r²SCAN's split-off energies were typically 5% under the measured ones (in Carrier and Wei, arXiv:cond-mat/0403409), while its gaps are usually too narrow, and its spin splittings have had only one test against measurement (Sakano et al., arXiv:1205.3005)."}, "notes": ["The bands, and so the gap, were made self-consistent with spin–orbit coupling, with no atom moved.", "The crystal has an inversion, which with time reversal keeps every level twofold, so no band's spins are split.", "Coordinates of k are in the reciprocal axes of the conventional cell."], "caution": "The crystal's structure or ground state is in some doubt; see the notes after the results.", "values": {"r²SCAN_gap_without_the_coupling_eV": 1.48, "r²SCAN_gap_with_the_coupling_eV": 1.48, "valence_top_at": "near k = (0.33, 0, 0)", "conduction_bottom_at": "near k = (0.5, −0.5, 0.17)", "valence_spin_splitting_meV": 0, "valence_spin_splitting_coefficient_α_eV_Å": 0, "conduction_spin_splitting_meV": 0, "conduction_spin_splitting_coefficient_α_eV_Å": 0}, "structure": {"cell": {"a": 6.619, "b": 6.795, "c": 12.727, "alpha": 100.4, "beta": 95.96, "gamma": 107.49}, "sites": [["C", "2i", 0.0169, 0.2297, 0.3297], ["C", "2i", 0.08, 0.2744, 0.5237], ["C", "2i", 0.144, 0.7904, 0.4772], ["C", "2i", 0.1577, 0.2817, 0.4264], ["C", "2i", 0.205, 0.831, 0.671], ["C", "2i", 0.2278, 0.3313, 0.6267], ["C", "2i", 0.2849, 0.8414, 0.5754], ["C", "2i", 0.3856, 0.2958, 0.9961], ["C", "2i", 0.3991, 0.6223, 0.9579], ["H", "2i", 0.0991, 0.7616, 0.327], ["H", "2i", 0.1549, 0.6179, 0.151], ["H", "2i", 0.1137, 0.3584, 0.9226], ["H", "2i", 0.1682, 0.8549, 0.1469], ["H", "2i", 0.3294, 0.3289, 0.4279], ["H", "2i", 0.3155, 0.8716, 0.7467], ["H", "2i", 0.2858, 0.1343, 0.9904], ["H", "2i", 0.3095, 0.7122, 0.9238], ["H", "2i", 0.4565, 0.8935, 0.5758], ["H", "2i", 0.4702, 0.5747, 0.313], ["O", "2i", 0.056, 0.844, 0.8807], ["O", "2i", 0.1098, 0.7058, 0.1059], ["O", "2i", 0.1664, 0.3312, 0.7153], ["O", "2i", 0.2247, 0.8078, 0.3863], ["O", "2i", 0.2518, 0.4597, 0.2142], ["O", "2i", 0.2691, 0.1096, 0.2077], ["O", "2i", 0.4314, 0.3827, 0.6163], ["N", "2i", 0.2924, 0.4207, 0.9554], ["S", "2i", 0.1241, 0.236, 0.2088]], "relaxed_in": "r²SCAN+rVV10", "starting_structure": "a measured one from the Crystallography Open Database"}, "ground_state": {"method": "r²SCAN+rVV10", "program": "dft", "energy_above_hull_meV_per_atom": 184, "magnetic_order": "none"}, "notes_on_the_results": {"notes": ["Without the coupling, neither edge is a threefold level that lies clear of the other bands, so no split-off energy is given.", "The remaining notes are on the crystal's structure and ground state.", "Its volume ends 6% smaller than in the measured structure from which it began. The calculation leaves out thermal and zero-point expansion.", "In our tests on crystals of molecules, so narrow a gap in r²SCAN+rVV10 was typically 25 to 40% narrower than HSE06's, which may itself be too narrow."]}, "run_times": {"this_property": ["r²SCAN single point, 2 runs (56 atoms): 13 s (24 k-points) and 65 s (90 k-points) on 16 vCPUs (Intel Xeon).", "r²SCAN single point with band energies, 2 runs (56 atoms, 24 k-points): 24 s (bands at 52 k-points) and 29 s (bands at 90 k-points) on 16 vCPUs (Intel Xeon).", "r²SCAN+SOC single point with band energies (56 atoms, 24 k-points, with a search for the band edges over many further k-points): 32 s on 16 vCPUs (Intel Xeon).", "Together these used 43 vCPU-minutes."]}}